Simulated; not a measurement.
{"formula": "Li4Y3SbS8", "space_group": "R-3m", "property": "refractive index and optical absorption", "method": {"name": "r²SCAN by independent particles, moved to HSE06's gap, without excitons, local fields, phonons or spin–orbit coupling", "program": "dft", "known_error": "In our tests on 54 crystals with direct gaps over 1.2 eV, it missed the refractive index measured below the gap by 3% on average, while Abbe numbers were about a quarter too high, and absorption near the edge was often only half the measured."}, "notes": ["If p, d or f levels of Sb form a band edge, spin–orbit coupling mixes them, which can brighten a weak or forbidden transition, though not one that parity forbids.", "The onsets share the error of HSE06's gap. In our tests on 150 semiconductors to which it gave 1 to 4 eV, HSE06 missed the measured gap by 0.3 eV on average, and was up to about 1 eV too narrow in ionic ones.", "Coordinates of k are in the reciprocal axes of the conventional cell.", "The remaining notes are on the crystal's structure and ground state.", "The gap in r²SCAN is typically 20 to 30% too narrow, by our tests."], "caution": "Some of these results are doubtful; see the notes after them.", "structure": {"cell": {"a": 7.823, "c": 18.525}, "sites": [["Li", "3a", 0, 0, 0], ["Li", "9e", 0.5, 0, 0], ["Y", "9d", 0.5, 0, 0.5], ["Sb", "3b", 0, 0, 0.5], ["S", "6c", 0, 0, 0.2498], ["S", "18h", 0.1666, 0.8334, 0.0832]], "relaxed_in": "r²SCAN", "starting_structure": "a calculated one from the Alexandria database"}, "values": {"refractive_index_at_long_wavelengths": 2.54, "electronic_permittivity": 6.44, "refractive_index_at_589_nm": 2.74, "refractive_index_at_589_nm_by_polarisation": {"across c": 2.8, "along c": 2.6}, "birefringence_at_long_wavelengths": 0.146, "birefringence_at_589_nm": 0.203, "abbe_number": null, "onset_of_direct_absorption_at_1_per_μm_eV": 3.28, "onset_above_band_gap_eV": 0.98, "onset_of_direct_absorption_at_10_per_μm_eV": 3.34, "direct_absorption_at_589_nm_per_μm": 0, "efficiency_of_an_ideal_solar_cell_0.5_μm_thick_by_direct_absorption_percent": 2.1}, "ground_state": {"method": "r²SCAN", "program": "dft", "energy_above_hull_meV_per_atom": 14, "magnetic_order": "none"}, "notes_on_the_results": {"notes": ["Every transition is moved up by 0.45 eV, which makes the least direct gap 2.77 eV, as in HSE06. The band gap in HSE06 is 2.30 eV, and without phonons nothing is absorbed between the two. The calculated cell is nearly 4 copies of a smaller one, whose bands it folds together, so the least direct gap here may be an indirect gap of that smaller cell.", "The transition across r²SCAN's least direct gap, at the zone-boundary point k = (0, 0.5, 1) in this cell's folded zone, is weak: its Kane energy 2|p|²/m is 0.04 eV, as a mean over polarisations (0.06 across c and 0.01 along c). The first transition at that point whose mean Kane energy is 1 eV or more lies 0.56 eV higher.", "Direct absorption that is under 1 per μm, but can still matter in a thick piece, begins at the least direct gap of 2.77 eV.", "The polarisations' onsets lie close together: their spread, from where one reaches 1 per μm to where all do, is 0.05 eV.", "Up to 10 eV, the mean ε₂, smoothed by 0.1 eV, has peaks of 7.3 at 3.6 eV, 10 at 4.9 eV, 8.8 at 6.9 eV and 6.7 at 8.2 eV.", "The mean index rises by 0.1851 from 656 to 486 nm, for an Abbe number of 9.4, which doesn't count, since with phonons the crystal would absorb some of that light across its indirect gap.", "Sunlight (AM1.5G) offers 9.0 mA/cm² above the band gap of 2.30 eV, of which a film 500 nm thick on a mirror, with no reflection at its front, absorbs 1.2 by direct transitions. With only the radiative loss of a perfect absorber with that gap, a film's efficiency would be 2.1%."]}, "run_times": {"this_property": ["HSE06 single point with band energies (16 atoms, 3×3×3 k-mesh, bands at 3 k-points): 32 s on 16 vCPUs (Intel Xeon).", "r²SCAN single point with independent-particle optics (16 atoms, 4×4×4 k-mesh, 132 bands, k·p interpolation between the k-points): 81 s on 4 vCPUs (Intel Xeon).", "r²SCAN single point with independent-particle optics (16 atoms, 4×4×4 k-mesh, 1 k-point for the optics, 42 empty bands): 21 s on 4 vCPUs (Intel Xeon).", "Together these used 15 vCPU-minutes."]}}